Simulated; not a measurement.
{"formula": "Cs5H2F3", "space_group": "C2/m", "property": "spin–orbit splittings at the band edges", "method": {"name": "r²SCAN with spin–orbit coupling", "program": "dft", "known_error": "In our tests on 11 semiconductors with no atom heavier than tellurium, r²SCAN's split-off energies were typically 5% under the measured ones (in Carrier and Wei, arXiv:cond-mat/0403409), while its gaps are usually too narrow, and its spin splittings have had only one test against measurement (Sakano et al., arXiv:1205.3005)."}, "notes": ["The bands, and so the gap, were made self-consistent with spin–orbit coupling, with no atom moved.", "The crystal has an inversion, which with time reversal keeps every level twofold, so no band's spins are split.", "Coordinates of k are in the reciprocal axes of the conventional cell.", "The remaining notes are on the crystal's structure and ground state.", "The gap in r²SCAN+rVV10 is typically 20 to 30% too narrow, by our tests."], "values": {"r²SCAN_gap_without_the_coupling_eV": 3.61, "r²SCAN_gap_with_the_coupling_eV": 3.61, "valence_top_at": "zone-boundary point k = (0.5, 0.5, −0.5)", "conduction_bottom_at": "zone-boundary point k = (1, 0, 0)", "valence_spin_splitting_meV": 0, "valence_spin_splitting_coefficient_α_eV_Å": 0, "conduction_spin_splitting_meV": 0, "conduction_spin_splitting_coefficient_α_eV_Å": 0}, "structure": {"cell": {"a": 15.539, "b": 4.211, "c": 11.045, "beta": 126.08}, "sites": [["Cs", "2a", 0, 0, 0], ["Cs", "4i", 0.0935, 0, 0.4154], ["Cs", "4i", 0.299, 0, 0.1941], ["H", "4i", 0.3327, 0, 0.7334], ["F", "2d", 0, 0.5, 0.5], ["F", "4i", 0.1135, 0, 0.8721]], "relaxed_in": "r²SCAN+rVV10", "starting_structure": "a calculated one from the Alexandria database"}, "ground_state": {"method": "r²SCAN+rVV10", "program": "dft", "energy_above_hull_meV_per_atom": 34, "magnetic_order": "none"}, "notes_on_the_results": {"notes": ["Without the coupling, neither edge is a threefold level that lies clear of the other bands, so no split-off energy is given."]}, "run_times": {"this_property": ["r²SCAN single point, 2 runs (10 atoms): 7 s (36 k-points) and 14 s (135 k-points) on 4 vCPUs (Intel Xeon).", "r²SCAN single point with band energies (10 atoms, 36 k-points, bands at 88 k-points): 9 s on 16 vCPUs (Intel Xeon).", "r²SCAN single point with band energies (10 atoms, 36 k-points, bands at 42 k-points): 16 s on 4 vCPUs (Intel Xeon).", "r²SCAN+SOC single point with band energies (10 atoms, 36 k-points, with a search for the band edges over many further k-points): 14 s on 16 vCPUs (Intel Xeon).", "Together these used 8.6 vCPU-minutes."]}}